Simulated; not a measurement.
{"formula": "Ba5Au2In", "space_group": "I4/mcm", "property": "relaxed structure and formation energy", "method": {"name": "r²SCAN", "program": "dft", "known_error": "On alloys and other crystals with few anions or none in our tests, it missed measured formation enthalpies by 0.05 eV per atom and volumes by 1.5% on average. Its competing phases and elements may have used any of our builds. Put on one zero, their energies agreed within 0.13 meV per atom in nine of ten, but about one magnetic run in fifty ended in another state."}, "notes": ["A learned potential took the relaxation's first steps, and DFT finished it. No distortion of lower symmetry was looked for, except any that an order of spins or orbitals brings, so the crystal may be unstable against one.", "The values with spin–orbit coupling rest on a further run, with no atom moved and the spins started along c. All the others leave it out.", "The hull is built from a list of measured and predicted phases of these elements, in the same method. Most of those were relaxed by a learned potential and then loosely by DFT, which in a few left the potential's cell as it was.", "In our tests the cohesive energies of 22 transition metals missed by 0.4 eV per atom on average, and a compound carries its elements' errors in proportion.", "The states at the Fermi level are averaged over about 0.1 eV.", "A label such as Ba1 counts that element's sites, in the structure's order.", "The formation energy is relative to bcc Ba, fcc Au and tetragonal In.", "Our list of phases has no other structure of this formula, so none was compared."], "caution": "Some of these results are doubtful; see the notes after them.", "structure": {"cell": {"a": 8.989, "c": 16.004}, "sites": [["Ba", "4c", 0, 0, 0], ["Ba", "16l", 0.1694, 0.6694, 0.1386], ["Au", "8h", 0.3776, 0.8776, 0], ["In", "4a", 0, 0, 0.25]], "relaxed_in": "r²SCAN", "before_relaxation": {"source": "a calculated one from the Alexandria database", "space_group": "I4/mcm", "cell": {"a": 9.067, "c": 16.092}, "sites": [["Ba", "4c", 0, 0, 0], ["Ba", "16l", 0.1685, 0.6685, 0.1385], ["Au", "8h", 0.3746, 0.8746, 0], ["In", "4a", 0, 0, 0.25]]}}, "values": {"formation_energy_eV_per_atom": -0.575, "energy_above_hull_meV_per_atom": 1, "cohesive_energy_eV_per_atom": 3.0, "band_gap_eV": 0.0, "states_at_fermi_level_per_eV_per_atom": 0.87, "unenhanced_sommerfeld_coefficient_mJ_per_K2_per_mol_of_atoms": 2.06, "density_g_per_cm3": 6.14, "volume_Å3_per_atom": 40.41, "magnetic_order": "ferromagnetic", "kind_of_order_is_decided_in_this_method": false, "net_moment_μB_per_formula_unit": 0.35, "formation_energy_with_spin_orbit_eV_per_atom": -0.58, "band_gap_with_spin_orbit_eV": 0.0, "dimensions_of_bonding": 3, "is_polar": false, "nearest_neighbours_Å": {"Au–Au": 3.11, "Ba–Au": 3.45, "Ba–In": 3.79}, "neighbours": {"Ba1": "4 Au at 3.57 Å, 2 In at 4.00 Å and 8 Ba at 4.01 Å", "Ba2": "3 Au (1 at 3.45 and 2 at 3.46 Å), 2 In at 3.79 Å and 4 Ba (2 at 4.01, 1 at 4.11 and 1 at 4.31 Å)", "Au": "1 Au at 3.11 Å and 8 Ba (2 at 3.45, 4 at 3.46 and 2 at 3.57 Å)", "In": "10 Ba (8 at 3.79 and 2 at 4.00 Å)"}, "lowest_mixture_of_other_formulas": [{"formula": "Ba28In11", "space_group": "Imm2", "share_of_atoms": 0.443, "formation_energy_eV_per_atom": -0.395, "structure_is_by_analogy": true}, {"formula": "Ba3Au2", "space_group": "R-3", "share_of_atoms": 0.284, "formation_energy_eV_per_atom": -0.657, "structure_is_from": "the Materials Project"}, {"formula": "BaAu", "space_group": "Pnma", "share_of_atoms": 0.273, "formation_energy_eV_per_atom": -0.789, "structure_is_from": "the Materials Project"}], "energy_above_that_mixture_meV_per_atom": 1}, "notes_on_the_results": {"notes": ["The relaxed crystal is itself among the listed phases, one from Alexandria.", "The magnetic order is undecided, since no order with opposed spins was tried. DFT often gives a metal weak moments that the real one lacks, so this one's may not be real.", "Its states at the Fermi level have no value with spin–orbit coupling, since the ground state and the further runs with it and without it don't all have the same net moment, which may or may not be the coupling's doing."]}, "run_times": {"relaxation_and_ground_state": ["The learned potential PET-MAD, first guess at the structure, which DFT may not use (16 atoms): 15 s on 4 vCPUs (Intel Xeon).", "r²SCAN single point, 2 runs (16 atoms): 10 s (75 k-points, light settings) and 28 s (16 k-points, spin-polarised) on 4 vCPUs (AMD EPYC).", "r²SCAN single point, 2 runs (16 atoms, 75 k-points, spin-polarised, light settings): 10 to 22 s each on 16 vCPUs.", "r²SCAN relaxation, 4 runs (16 atoms): from 13 s (147 k-points, 2 steps) to 37 s (75 k-points, spin-polarised, 6 steps) on 16 vCPUs, summing to 90 s.", "r²SCAN single point with band energies (16 atoms, 147 k-points, bands at 61 k-points, spin-polarised): 58 s on 16 vCPUs (AMD EPYC).", "r²SCAN single point with density of states (16 atoms, 32 k-points, 256-point k-mesh for the density of states, spin-polarised): 22 s on 16 vCPUs (AMD EPYC).", "r²SCAN+SOC single point with density of states (16 atoms, 32 k-points, 256-point k-mesh for the density of states): 80 s on 16 vCPUs (AMD EPYC).", "Together these used 79 vCPU-minutes."]}}